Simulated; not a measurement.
{"formula": "Te6O11Br2", "space_group": "Cmcm", "property": "electric field gradients and quadrupole couplings", "method": {"name": "r²SCAN+rVV10", "program": "dft", "known_error": "In our tests on 74 crystals, 83 quadrupole couplings of various elements lay typically 10% from the measured ones, and within 25% four times in five, though small ones can be far off."}, "notes": ["The gradients are for atoms at rest. Vzz is the tensor's principal value of largest size. A coupling is the size of eQVzz/h, for the isotope's tabulated quadrupole moment Q (Stone, IAEA, INDC(NDS)-0833, 2021). A site's number counts its element's sites in the structure's order.", "Spin–orbit coupling is left out, which can move the gradients at and beside Te. In our tests it moved some heavy elements' by next to nothing, and Bi's in Bi₂Se₃ by over half.", "The remaining notes are on the crystal's structure and ground state.", "The gap in r²SCAN+rVV10 is typically 20 to 30% too narrow, by our tests.", "With spin–orbit coupling a gap in r²SCAN+rVV10 is usually too narrow, so it needn't be nearer the real one than the gap without."], "caution": "Some of these results are doubtful; see the notes after them.", "structure": {"cell": {"a": 11.804, "b": 6.886, "c": 15.523}, "sites": [["Te", "8f", 0, 0.0733, 0.1399], ["Te", "16h", 0.1561, 0.37, 0.5861], ["Br", "8g", 0.1707, 0.3125, 0.25], ["O", "4c", 0, 0.9334, 0.25], ["O", "8f", 0, 0.4225, 0.6135], ["O", "16h", 0.1194, 0.0802, 0.5941], ["O", "16h", 0.1501, 0.3353, 0.0358]], "relaxed_in": "r²SCAN+rVV10", "starting_structure": "a measured one from the Crystallography Open Database"}, "values": {"sites": {"Te1": {"Vzz_1e21_V_per_m2": -41.2, "asymmetry": 0.04}, "Te2": {"Vzz_1e21_V_per_m2": -48.9, "asymmetry": 0.22}, "Br": {"Vzz_1e21_V_per_m2": -10.3, "asymmetry": 0.25, "Vzz_axis": "at 84° to its shortest bond (to Te)", "isotope": "79Br", "quadrupole_coupling_size_MHz": 76.8, "highest_NQR_line_MHz": 38.8}, "O1": {"Vzz_1e21_V_per_m2": 12.0, "asymmetry": 0.9, "isotope": "17O", "quadrupole_coupling_size_MHz": 7.41, "highest_NQR_line_MHz": 1.99}, "O2": {"Vzz_1e21_V_per_m2": 15.3, "asymmetry": 0.37, "isotope": "17O", "quadrupole_coupling_size_MHz": 9.45, "highest_NQR_line_MHz": 2.76}, "O3": {"Vzz_1e21_V_per_m2": 12.7, "asymmetry": 0.33, "isotope": "17O", "quadrupole_coupling_size_MHz": 7.88, "highest_NQR_line_MHz": 2.32}, "O4": {"Vzz_1e21_V_per_m2": 10.2, "asymmetry": 0.47, "isotope": "17O", "quadrupole_coupling_size_MHz": 6.33, "highest_NQR_line_MHz": 1.82}}}, "ground_state": {"method": "r²SCAN+rVV10", "program": "dft", "energy_above_hull_meV_per_atom": 0, "magnetic_order": "none"}, "notes_on_the_results": {"notes": ["By Löwdin's projections, Br's p orbital along the axis of Vzz holds 1.91 electrons, and the two across it 1.81 each on average. These counts move charge from anions to cations, so they compare only between sites with like neighbours, and to about 0.03 electron. In our tests an imbalance of under 0.2 electron followed the gradient poorly.", "Where the asymmetry is near 1, Vzz's sign and axis say little.", "The remaining notes are on the crystal's structure and ground state.", "The ground state's band edges weren't searched for again with spin–orbit coupling, so its gap with that may be too wide."]}, "run_times": {"this_property": ["r²SCAN+rVV10 single point with electric field gradients (38 atoms, 64 k-points): 22 s on 16 vCPUs (AMD EPYC).", "r²SCAN+rVV10 single point (38 atoms, 64 k-points): 30 s on 16 vCPUs (AMD EPYC).", "Together these used 14 vCPU-minutes."]}}